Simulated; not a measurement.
{"formula": "CaRhO3", "space_group": "Cmcm", "property": "Raman spectrum", "method": {"name": "harmonic modes at Γ, from force constants by displacements in r²SCAN", "program": "The DFT code, with our own scripts for the modes and their symmetries", "known_error": "In our tests on 8 metals, half of 23 measured Raman lines were met within 2.1%, but three were 13 to 15% off."}, "notes": ["Only a few kinds of bond are examined in naming a mode's motion, so it may also stretch others.", "The lines' areas aren't calculated.", "Scattering by magnons is left out.", "The k-points can move a metal's low modes far: in our tests a denser mesh raised one by half in one metal, and made a large imaginary one real in another.", "The remaining notes are on the crystal's structure and ground state.", "Without a U, r²SCAN can turn an insulating oxide or halide with moments into a metal.", "r²SCAN can give a metal moments that are too large, or that the real one lacks, and can choose the wrong order."], "caution": "Some of these results are doubtful; see the notes after them.", "structure": {"cell": {"a": 3.107, "b": 9.788, "c": 7.288}, "sites": [["Ca", "4c", 0, 0.2504, 0.25], ["Rh", "4a", 0, 0, 0], ["O", "4c", 0, 0.9244, 0.25], ["O", "8f", 0, 0.3732, 0.5522]], "relaxed_in": "r²SCAN", "starting_structure": "a calculated one from the Materials Project"}, "values": {"lines_allowed_by_symmetry": 12, "strongest_line_cm-1": null, "strongest_line_percent_of_area": null, "strongest_line_efficiency_1e-9_per_cm_per_sr": null, "total_efficiency_1e-9_per_cm_per_sr": null, "lines": [{"frequency_cm-1": 166, "symmetry": "B1g", "kinetic_energy_and_motion": "Ca 87%"}, {"frequency_cm-1": 219, "symmetry": "Ag", "kinetic_energy_and_motion": "Ca 92%"}, {"frequency_cm-1": 223, "symmetry": "B3g", "kinetic_energy_and_motion": "Ca 94%"}, {"frequency_cm-1": 307, "symmetry": "B3g", "kinetic_energy_and_motion": "O 94%"}, {"frequency_cm-1": 316, "symmetry": "Ag", "kinetic_energy_and_motion": "O 96%"}, {"frequency_cm-1": 337, "symmetry": "B1g", "kinetic_energy_and_motion": "O 88%"}, {"frequency_cm-1": 446, "symmetry": "B2g", "kinetic_energy_and_motion": "O 100%; stretches Rh–O"}, {"frequency_cm-1": 466, "symmetry": "Ag", "kinetic_energy_and_motion": "O 97%"}, {"frequency_cm-1": 474, "symmetry": "B1g", "kinetic_energy_and_motion": "O 99%; stretches Rh–O"}, {"frequency_cm-1": 505, "symmetry": "B3g", "kinetic_energy_and_motion": "O 100%; stretches Rh–O"}, {"frequency_cm-1": 569, "symmetry": "Ag", "kinetic_energy_and_motion": "O 100%; stretches Rh–O"}, {"frequency_cm-1": 597, "symmetry": "B3g", "kinetic_energy_and_motion": "O 100%; stretches Rh–O"}], "optical_modes_by_where_symmetry_allows_them": {"Raman": "4Ag + 3B1g + B2g + 4B3g", "infrared": "5B1u + 5B2u + 3B3u", "neither Raman nor infrared": "2Au"}}, "ground_state": {"method": "r²SCAN", "program": "dft", "energy_above_hull_meV_per_atom": 0, "magnetic_order": "ferromagnetic", "kind_of_order_is_decided_in_this_method": false}, "notes_on_the_results": {"notes": ["In r²SCAN the crystal has no gap, so any laser would be in resonance.", "A separate calculation of its harmonic spectrum, by frozen waves, found no imaginary mode at its own wavevectors.", "The remaining notes are on the crystal's structure and ground state.", "The magnetic order is undecided, since the lowest states are too close to rank with confidence.", "The ground state leaves out spin–orbit coupling, which is strong on Rh, and can change or remove the moments, and with them the order and any gap."]}, "run_times": {"this_property": ["r²SCAN finite-difference Γ-point phonons with their ground state (10 atoms, 864 k-points, spin-polarised): 10 min on 16 vCPUs (AMD EPYC)."]}}